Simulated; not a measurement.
{"material": "amorphous Al₀.₈Lu₀.₂O₁.₅ on GaN", "family": "amorphous insulators on GaN and silicon carbide", "design": {"channel": "GaN", "host": "Al", "guest": "Lu", "share": 0.2, "nitrogen": 0}, "what": "one periodic stack of amorphous Al₀.₈Lu₀.₂O₁.₅ and GaN(0001), with two interfaces", "formula": "Al40Ga120Lu10H18N120O84", "method": "Quenched from the melt with the learned potential PET-MAD, and partly relaxed in r²SCAN with the channel's inner planes held. The barriers use this stack's line-up, HSE06 edges for the channel, and dielectric-dependent PBE0 edges for the vibrating glass. The channel is two mirrored halves, whose backs are capped with hydrogen and face each other across a gap.", "check_against_measurements": {"summary": "Barriers for holes were compared with 18 photoemission values from three groups, mostly of simple oxides on GaN. A change of insulator within one group's values was 0.63 eV off, against 1.03 eV for predicting no change, but among the metal oxides alone it was hardly better than predicting no change. Barriers for electrons failed the same check (1.6 eV off, no better than no change), and oxynitrides, the interface's own dipole and the other properties are unchecked.", "properties": {"barrier for holes": {"bar": "missed, with an error in a change of 0.63 eV, where 0.5 was allowed and predicting no change gives 1.03", "least_change_taken_as_resolved": "0.65 eV"}}, "failed": {"barrier for electrons": "an error in a change of 1.63 eV, against a bar of 0.50 and 1.60 for predicting no change"}}, "known_limit": "Against 12 measured cases on GaN and SiC, ten of this method's conduction edges were within about 0.8 eV, as often high as low. MgO's was about 3 eV too low, and that of an oxide of Al and Ti 1.5 eV too high. So a change in the barrier for electrons between insulators was no better than predicting none.", "caveats": ["By our own rule, a cell is partly crystallised if its cations' strongest Bragg peak is over half a perfect crystal's. Glassy ones have 0.15 to 0.4 of it, and some lie between.", "The hybrid's gaps of these glasses can miss those of real films by about 2 eV either way. Silica's is 9.9 eV against a measured 8.9 (Afanas'ev and Stesmans, 2000), and MgO's barriers on GaN are 2.3 eV for holes and 0.1 for electrons, against a measured 1.2 and 2.8 (Supardan and colleagues, 2019)."], "against_photoemission": "This very pair wasn't compared. In the check's Al₂O₃ on GaN, the insulator's conduction edge over the channel's valence edge is 0.13 eV above the median of 3 series of measurements (whose values span 0.8 eV), and the barrier for holes is within 0.1 eV of the median of 2 series of measurements (whose values span 0.8 eV). This design may miss by another amount.", "quench_ps": 13.8, "partly_crystallised": false, "strongest_bragg_peak_of_the_cations": 0.23, "barriers_ev": {"electrons": 2.326, "holes": 1.416}, "r2scan_gap_at_one_k_point_ev": 2.426, "largest_force_left_ev_angstrom": 0.056, "structure_from_learned_potential": {"lattice_angstrom": [[9.567, 5.524, 0.0], [-9.567, 5.524, 0.0], [0.0, 0.0, 45.674]], "sites_fractional": [["Ga", 0.0018, 0.504, 0.6129], ["Ga", 0.1695, 0.8344, 0.6114], ["Ga", 0.0051, 0.0032, 0.6144], ["Ga", 0.169, 0.3362, 0.6131], ["Ga", 0.3407, 0.6737, 0.6159], ["Ga", 0.3342, 0.1621, 0.6149], ["Ga", 0.4961, 0.4994, 0.6143], ["Ga", 0.6706, 0.8333, 0.615], ["Ga", 0.5052, 0.001, 0.6175], ["Ga", 0.6704, 0.335, 0.6125], ["Ga", 0.8339, 0.6647, 0.6146], ["Ga", 0.8367, 0.1692, 0.6126], ["N", 0.1715, 0.6671, 0.6004], ["N", 0.3402, 0.9995, 0.6002], ["N", 0.1708, 0.1691, 0.6002], ["N", 0.3331, 0.5045, 0.6003], ["N", 0.506, 0.8373, 0.6008], ["N", 0.5001, 0.3324, 0.601], ["N", 0.6662, 0.6643, 0.601], ["N", 0.8378, 0.0018, 0.601], ["N", 0.668, 0.1654, 0.6005], ["N", 0.835, 0.5015, 0.5988], ["N", 0.9997, 0.8354, 0.5999], ["N", 0.003, 0.337, 0.5995], ["Ga", 0.1679, 0.6664, 0.5574], ["Ga", 0.3354, 0.0005, 0.5575], ["Ga", 0.1674, 0.1667, 0.5574], ["Ga", 0.3334, 0.5012, 0.5575], ["Ga", 0.5007, 0.8343, 0.5581], ["Ga", 0.4996, 0.3331, 0.5577], ["Ga", 0.6667, 0.6663, 0.5579], ["Ga", 0.8338, 0.9997, 0.5576], ["Ga", 0.6659, 0.1655, 0.5575], ["Ga", 0.8335, 0.5005, 0.5568], ["Ga", 0.9993, 0.8336, 0.5573], ["Ga", 0.0005, 0.3341, 0.557], ["N", 0.0, 0.5, 0.5434], ["N", 0.1667, 0.8333, 0.5434], ["N", 0.0, 0.0, 0.5434], ["N", 0.1667, 0.3333, 0.5434], ["N", 0.3333, 0.6667, 0.5434], ["N", 0.3333, 0.1667, 0.5434], ["N", 0.5, 0.5, 0.5434], ["N", 0.6667, 0.8333, 0.5434], ["N", 0.5, 0.0, 0.5434], ["N", 0.6667, 0.3333, 0.5434], ["N", 0.8333, 0.6667, 0.5434], ["N", 0.8333, 0.1667, 0.5434], ["Ga", 0.0, 0.5, 0.5006], ["Ga", 0.1667, 0.8333, 0.5006], ["Ga", 0.0, 0.0, 0.5006], ["Ga", 0.1667, 0.3333, 0.5006], ["Ga", 0.3333, 0.6667, 0.5006], ["Ga", 0.3333, 0.1667, 0.5006], ["Ga", 0.5, 0.5, 0.5006], ["Ga", 0.6667, 0.8333, 0.5006], ["Ga", 0.5, 0.0, 0.5006], ["Ga", 0.6667, 0.3333, 0.5006], ["Ga", 0.8333, 0.6667, 0.5006], ["Ga", 0.8333, 0.1667, 0.5006], ["N", 0.1667, 0.6667, 0.4866], ["N", 0.3333, 1.0, 0.4866], ["N", 0.1667, 0.1667, 0.4866], ["N", 0.3333, 0.5, 0.4866], ["N", 0.5, 0.8333, 0.4866], ["N", 0.5, 0.3333, 0.4866], ["N", 0.6667, 0.6667, 0.4866], ["N", 0.8333, 1.0, 0.4866], ["N", 0.6667, 0.1667, 0.4866], ["N", 0.8333, 0.5, 0.4866], ["N", 0.0, 0.8333, 0.4866], ["N", 1.0, 0.3333, 0.4866], ["Ga", 0.1667, 0.6667, 0.4437], ["Ga", 0.3333, 1.0, 0.4437], ["Ga", 0.1667, 0.1667, 0.4437], ["Ga", 0.3333, 0.5, 0.4437], ["Ga", 0.5, 0.8333, 0.4437], ["Ga", 0.5, 0.3333, 0.4437], ["Ga", 0.6667, 0.6667, 0.4437], ["Ga", 0.8333, 1.0, 0.4437], ["Ga", 0.6667, 0.1667, 0.4437], ["Ga", 0.8333, 0.5, 0.4437], ["Ga", 0.0, 0.8333, 0.4437], ["Ga", 1.0, 0.3333, 0.4437], ["N", 0.0, 0.5, 0.4297], ["N", 0.1667, 0.8333, 0.4297], ["N", 0.0, 0.0, 0.4297], ["N", 0.1667, 0.3333, 0.4297], ["N", 0.3333, 0.6667, 0.4297], ["N", 0.3333, 0.1667, 0.4297], ["N", 0.5, 0.5, 0.4297], ["N", 0.6667, 0.8333, 0.4297], ["N", 0.5, 0.0, 0.4297], ["N", 0.6667, 0.3333, 0.4297], ["N", 0.8333, 0.6667, 0.4297], ["N", 0.8333, 0.1667, 0.4297], ["Ga", 0.0, 0.5, 0.3869], ["Ga", 0.1667, 0.8333, 0.3869], ["Ga", 0.0, 0.0, 0.3869], ["Ga", 0.1667, 0.3333, 0.3869], ["Ga", 0.3333, 0.6667, 0.3869], ["Ga", 0.3333, 0.1667, 0.3869], ["Ga", 0.5, 0.5, 0.3869], ["Ga", 0.6667, 0.8333, 0.3869], ["Ga", 0.5, 0.0, 0.3869], ["Ga", 0.6667, 0.3333, 0.3869], ["Ga", 0.8333, 0.6667, 0.3869], ["Ga", 0.8333, 0.1667, 0.3869], ["N", 0.1667, 0.6667, 0.3728], ["N", 0.3333, 1.0, 0.3728], ["N", 0.1667, 0.1667, 0.3728], ["N", 0.3333, 0.5, 0.3728], ["N", 0.5, 0.8333, 0.3728], ["N", 0.5, 0.3333, 0.3728], ["N", 0.6667, 0.6667, 0.3728], ["N", 0.8333, 1.0, 0.3728], ["N", 0.6667, 0.1667, 0.3728], ["N", 0.8333, 0.5, 0.3728], ["N", 0.0, 0.8333, 0.3728], ["N", 1.0, 0.3333, 0.3728], ["H", 0.3333, 1.0, 0.3505], ["H", 0.1667, 0.1667, 0.3505], ["H", 0.3333, 0.5, 0.3505], ["H", 0.5, 0.8333, 0.3505], ["H", 0.6667, 0.6667, 0.3505], ["H", 0.6667, 0.1667, 0.3505], ["H", 0.8333, 0.5, 0.3505], ["H", 0.0, 0.8333, 0.3505], ["H", 1.0, 0.3333, 0.3505], ["Ga", 0.9964, 0.4998, 0.0002], ["Ga", 0.1737, 0.8385, 0.0027], ["Ga", 0.0047, 0.0048, 0.0008], ["Ga", 0.1748, 0.3332, 0.9979], ["Ga", 0.3297, 0.6636, 0.9993], ["Ga", 0.3416, 0.1653, 0.0016], ["Ga", 0.5015, 0.5059, 0.0019], ["Ga", 0.6741, 0.8384, 0.9988], ["Ga", 0.5024, 0.9991, 0.001], ["Ga", 0.6677, 0.3441, 0.9987], ["Ga", 0.8323, 0.6711, 0.9994], ["Ga", 0.8376, 0.1753, 0.9989], ["N", 0.1645, 0.6646, 0.0142], ["N", 0.3405, 0.0017, 0.0165], ["N", 0.1735, 0.1688, 0.0133], ["N", 0.3307, 0.4994, 0.0144], ["N", 0.5012, 0.8297, 0.0128], ["N", 0.5008, 0.338, 0.0147], ["N", 0.6684, 0.6725, 0.0149], ["N", 0.8378, 0.0082, 0.0138], ["N", 0.6691, 0.1737, 0.0126], ["N", 0.8337, 0.5054, 0.014], ["N", 0.0025, 0.8361, 0.0136], ["N", 0.0073, 0.3357, 0.0121], ["Ga", 0.1666, 0.6659, 0.0569], ["Ga", 0.3345, 0.0003, 0.0582], ["Ga", 0.1678, 0.1675, 0.0567], ["Ga", 0.3325, 0.4997, 0.0569], ["Ga", 0.5002, 0.8321, 0.0563], ["Ga", 0.5005, 0.334, 0.0571], ["Ga", 0.6671, 0.6679, 0.0571], ["Ga", 0.8335, 0.001, 0.0567], ["Ga", 0.6671, 0.1681, 0.0562], ["Ga", 0.833, 0.5008, 0.0567], ["Ga", 0.9998, 0.8332, 0.0568], ["Ga", 0.0014, 0.3335, 0.0562], ["N", 0.0, 0.5, 0.0709], ["N", 0.1667, 0.8333, 0.0709], ["N", 0.0, 0.0, 0.0709], ["N", 0.1667, 0.3333, 0.0709], ["N", 0.3333, 0.6667, 0.0709], ["N", 0.3333, 0.1667, 0.0709], ["N", 0.5, 0.5, 0.0709], ["N", 0.6667, 0.8333, 0.0709], ["N", 0.5, 0.0, 0.0709], ["N", 0.6667, 0.3333, 0.0709], ["N", 0.8333, 0.6667, 0.0709], ["N", 0.8333, 0.1667, 0.0709], ["Ga", 0.0, 0.5, 0.1137], ["Ga", 0.1667, 0.8333, 0.1137], ["Ga", 0.0, 0.0, 0.1137], ["Ga", 0.1667, 0.3333, 0.1137], ["Ga", 0.3333, 0.6667, 0.1137], ["Ga", 0.3333, 0.1667, 0.1137], ["Ga", 0.5, 0.5, 0.1137], ["Ga", 0.6667, 0.8333, 0.1137], ["Ga", 0.5, 0.0, 0.1137], ["Ga", 0.6667, 0.3333, 0.1137], ["Ga", 0.8333, 0.6667, 0.1137], ["Ga", 0.8333, 0.1667, 0.1137], ["N", 0.1667, 0.6667, 0.1277], ["N", 0.3333, 1.0, 0.1277], ["N", 0.1667, 0.1667, 0.1277], ["N", 0.3333, 0.5, 0.1277], ["N", 0.5, 0.8333, 0.1277], ["N", 0.5, 0.3333, 0.1277], ["N", 0.6667, 0.6667, 0.1277], ["N", 0.8333, 1.0, 0.1277], ["N", 0.6667, 0.1667, 0.1277], ["N", 0.8333, 0.5, 0.1277], ["N", 0.0, 0.8333, 0.1277], ["N", 1.0, 0.3333, 0.1277], ["Ga", 0.1667, 0.6667, 0.1706], ["Ga", 0.3333, 1.0, 0.1706], ["Ga", 0.1667, 0.1667, 0.1706], ["Ga", 0.3333, 0.5, 0.1706], ["Ga", 0.5, 0.8333, 0.1706], ["Ga", 0.5, 0.3333, 0.1706], ["Ga", 0.6667, 0.6667, 0.1706], ["Ga", 0.8333, 1.0, 0.1706], ["Ga", 0.6667, 0.1667, 0.1706], ["Ga", 0.8333, 0.5, 0.1706], ["Ga", 0.0, 0.8333, 0.1706], ["Ga", 1.0, 0.3333, 0.1706], ["N", 0.0, 0.5, 0.1846], ["N", 0.1667, 0.8333, 0.1846], ["N", 0.0, 0.0, 0.1846], ["N", 0.1667, 0.3333, 0.1846], ["N", 0.3333, 0.6667, 0.1846], ["N", 0.3333, 0.1667, 0.1846], ["N", 0.5, 0.5, 0.1846], ["N", 0.6667, 0.8333, 0.1846], ["N", 0.5, 0.0, 0.1846], ["N", 0.6667, 0.3333, 0.1846], ["N", 0.8333, 0.6667, 0.1846], ["N", 0.8333, 0.1667, 0.1846], ["Ga", 0.0, 0.5, 0.2275], ["Ga", 0.1667, 0.8333, 0.2275], ["Ga", 0.0, 0.0, 0.2275], ["Ga", 0.1667, 0.3333, 0.2275], ["Ga", 0.3333, 0.6667, 0.2275], ["Ga", 0.3333, 0.1667, 0.2275], ["Ga", 0.5, 0.5, 0.2275], ["Ga", 0.6667, 0.8333, 0.2275], ["Ga", 0.5, 0.0, 0.2275], ["Ga", 0.6667, 0.3333, 0.2275], ["Ga", 0.8333, 0.6667, 0.2275], ["Ga", 0.8333, 0.1667, 0.2275], ["N", 0.1667, 0.6667, 0.2415], ["N", 0.3333, 1.0, 0.2415], ["N", 0.1667, 0.1667, 0.2415], ["N", 0.3333, 0.5, 0.2415], ["N", 0.5, 0.8333, 0.2415], ["N", 0.5, 0.3333, 0.2415], ["N", 0.6667, 0.6667, 0.2415], ["N", 0.8333, 1.0, 0.2415], ["N", 0.6667, 0.1667, 0.2415], ["N", 0.8333, 0.5, 0.2415], ["N", 0.0, 0.8333, 0.2415], ["N", 1.0, 0.3333, 0.2415], ["H", 0.3333, 1.0, 0.2638], ["H", 0.1667, 0.1667, 0.2638], ["H", 0.3333, 0.5, 0.2638], ["H", 0.5, 0.8333, 0.2638], ["H", 0.6667, 0.6667, 0.2638], ["H", 0.6667, 0.1667, 0.2638], ["H", 0.8333, 0.5, 0.2638], ["H", 0.0, 0.8333, 0.2638], ["H", 1.0, 0.3333, 0.2638], ["Lu", 0.3947, 0.2053, 0.8778], ["Al", 0.19, 0.8236, 0.8029], ["O", 0.5618, 0.8228, 0.866], ["Lu", 0.514, 0.3369, 0.678], ["O", 0.0297, 0.3021, 0.859], ["O", 0.5223, 0.9922, 0.6585], ["Al", 0.2773, 0.2803, 0.7366], ["Al", 0.9034, 0.2569, 0.7326], ["O", 0.6834, 0.4534, 0.8079], ["O", 0.4873, 0.5313, 0.9626], ["O", 0.4128, 0.8474, 0.7022], ["O", 0.5865, 0.1493, 0.8052], ["O", 0.6885, 0.4042, 0.7502], ["Lu", 0.8738, 0.4959, 0.7836], ["Al", 0.0854, 0.4732, 0.8725], ["O", 0.9696, 0.4908, 0.9599], ["Al", 0.4261, 0.0089, 0.6908], ["Lu", 0.5342, 0.9681, 0.8354], ["O", 0.8228, 0.1919, 0.9568], ["O", 0.226, 0.0894, 0.9141], ["O", 0.1585, 0.0983, 0.7424], ["Al", 0.8826, 0.0073, 0.8176], ["Al", 0.0859, 0.5848, 0.7366], ["O", 0.7283, 0.1807, 0.7478], ["O", 0.2228, 0.8502, 0.9644], ["O", 0.9255, 0.1496, 0.7614], ["O", 0.184, 0.1562, 0.8611], ["O", 0.5007, 0.1276, 0.9177], ["O", 0.8759, 0.0068, 0.8582], ["O", 0.4651, 0.586, 0.8383], ["O", 0.9872, 0.4175, 0.7519], ["O", 0.423, 0.5747, 0.908], ["O", 0.6778, 0.6517, 0.7667], ["O", 0.3203, 0.3008, 0.6995], ["Al", 0.8695, 0.8611, 0.942], ["O", 0.1539, 0.9528, 0.8167], ["Al", 0.8398, 0.3431, 0.6664], ["O", 0.0589, 0.1531, 0.8092], ["O", 0.8805, 0.8955, 0.7339], ["O", 0.7971, 0.5676, 0.901], ["Al", 0.679, 0.278, 0.7266], ["O", 0.4255, 0.4278, 0.753], ["Al", 0.307, 0.4247, 0.6771], ["O", 0.9779, 0.5087, 0.6537], ["Lu", 0.6717, 0.8309, 0.7534], ["O", 0.7222, 0.8931, 0.9586], ["O", 0.9748, 0.1741, 0.707], ["Lu", 0.146, 0.6668, 0.9374], ["Al", 0.5675, 0.2858, 0.8221], ["O", 0.2879, 0.6169, 0.9588], ["O", 0.03, 0.0343, 0.6567], ["O", 0.2065, 0.4623, 0.7997], ["O", 0.1494, 0.8278, 0.6512], ["O", 0.0119, 0.0156, 0.9599], ["Al", 0.8762, 0.7405, 0.8869], ["O", 0.7263, 0.1436, 0.8567], ["O", 0.3885, 0.2314, 0.8254], ["Al", 0.2037, 0.1305, 0.8236], ["Al", 0.6699, 0.0905, 0.7806], ["Al", 0.0335, 0.1555, 0.8732], ["O", 0.8008, 0.699, 0.961], ["O", 0.5429, 0.9287, 0.7648], ["Al", 0.7266, 0.9202, 0.8835], ["O", 0.2087, 0.3233, 0.9548], ["O", 0.9214, 0.454, 0.8576], ["Al", 0.9027, 0.3526, 0.9333], ["Al", 0.0524, 0.2991, 0.7858], ["O", 0.3249, 0.1277, 0.6546], ["Al", 0.6078, 0.5054, 0.7439], ["Al", 0.3642, 0.9842, 0.9416], ["Al", 0.1593, 0.9767, 0.6714], ["O", 0.653, 0.3837, 0.9597], ["O", 0.6766, 0.8329, 0.6551], ["Al", 0.7765, 0.43, 0.8795], ["O", 0.2563, 0.5929, 0.8593], ["Al", 0.9906, 0.0741, 0.7371], ["O", 0.6835, 0.3304, 0.653], ["Al", 0.3722, 0.7932, 0.7703], ["Al", 0.3305, 0.6079, 0.8195], ["Al", 0.8759, 0.2849, 0.8417], ["Al", 0.4318, 0.6419, 0.8729], ["Al", 0.2824, 0.6763, 0.6912], ["O", 0.9873, 0.8232, 0.9205], ["O", 0.8321, 0.3279, 0.7041], ["O", 0.7702, 0.3045, 0.9059], ["O", 0.3306, 0.7836, 0.8127], ["Lu", 0.1036, 0.876, 0.7361], ["O", 0.2561, 0.867, 0.7672], ["O", 0.2608, 0.9794, 0.7018], ["O", 0.621, 0.8043, 0.7087], ["O", 0.0012, 0.8209, 0.6931], ["Lu", 0.6362, 0.5634, 0.9294], ["O", 0.4525, 0.4663, 0.6536], ["Al", 0.6824, 0.0205, 0.9455], ["O", 0.1553, 0.3271, 0.6545], ["O", 0.0464, 0.8414, 0.8683], ["Lu", 0.7715, 0.7497, 0.6901], ["O", 0.868, 0.8487, 0.8079], ["O", 0.0606, 0.472, 0.9104], ["O", 0.3713, 0.7005, 0.6562], ["O", 0.7646, 0.8049, 0.9054], ["O", 0.3754, 0.1401, 0.9627], ["O", 0.4623, 0.0524, 0.8659], ["O", 0.638, 0.5312, 0.7052], ["O", 0.1136, 0.6504, 0.6997], ["Al", 0.1292, 0.1523, 0.9353], ["Lu", 0.6591, 0.6319, 0.8149], ["Al", 0.9728, 0.7998, 0.831], ["O", 0.8447, 0.6593, 0.6545], ["Al", 0.5103, 0.2628, 0.9398], ["O", 0.5158, 0.9825, 0.96], ["O", 0.9067, 0.3139, 0.8042], ["O", 0.0188, 0.686, 0.8112], ["O", 0.5326, 0.1819, 0.7051], ["O", 0.4839, 0.3597, 0.913], ["Al", 0.0089, 0.6828, 0.6712], ["Al", 0.5425, 0.8412, 0.6763], ["Al", 0.1432, 0.9151, 0.901], ["O", 0.173, 0.34, 0.7533], ["O", 0.2621, 0.86, 0.9115], ["O", 0.8696, 0.2035, 0.6535], ["O", 0.4443, 0.6688, 0.7834], ["O", 0.7297, 0.0018, 0.8047], ["O", 0.6794, 0.0185, 0.9074], ["O", 0.9894, 0.6571, 0.7509], ["Al", 0.311, 0.5116, 0.764], ["O", 0.6184, 0.3259, 0.8607], ["O", 0.805, 0.6883, 0.8507], ["Al", 0.3401, 0.5033, 0.9424], ["Al", 0.6254, 0.136, 0.8896], ["Al", 0.0051, 0.1772, 0.6691], ["O", 0.2845, 0.5281, 0.7014], ["O", 0.0112, 0.1515, 0.9103], ["O", 0.2568, 0.6368, 0.7498]]}, "structure_after_r2scan": {"lattice_angstrom": [[9.567, 5.524, 0.0], [-9.567, 5.524, 0.0], [0.0, 0.0, 45.674]], "sites_fractional": [["Ga", 0.999, 0.5013, 0.6133], ["Ga", 0.1669, 0.832, 0.6116], ["Ga", 0.0025, 0.0009, 0.6145], ["Ga", 0.166, 0.3335, 0.6132], ["Ga", 0.3379, 0.6713, 0.6157], ["Ga", 0.3311, 0.1595, 0.6151], ["Ga", 0.4929, 0.4968, 0.6146], ["Ga", 0.668, 0.8314, 0.6151], ["Ga", 0.5024, 0.9985, 0.6174], ["Ga", 0.6677, 0.3333, 0.6127], ["Ga", 0.8311, 0.6626, 0.6148], ["Ga", 0.8336, 0.1669, 0.6127], ["N", 0.1687, 0.6648, 0.6004], ["N", 0.3375, 0.9972, 0.6002], ["N", 0.1682, 0.1669, 0.6002], ["N", 0.3303, 0.5019, 0.6003], ["N", 0.5035, 0.8352, 0.6008], ["N", 0.4975, 0.3304, 0.6011], ["N", 0.6634, 0.6621, 0.6011], ["N", 0.8356, 0.0, 0.601], ["N", 0.6656, 0.1636, 0.6004], ["N", 0.8329, 0.4997, 0.5989], ["N", 0.9973, 0.8335, 0.6], ["N", 0.0004, 0.3349, 0.5996], ["Ga", 0.1675, 0.666, 0.5575], ["Ga", 0.3352, 0.0002, 0.5577], ["Ga", 0.1671, 0.1666, 0.5576], ["Ga", 0.3331, 0.5009, 0.5576], ["Ga", 0.5005, 0.8342, 0.5582], ["Ga", 0.4994, 0.3329, 0.5579], ["Ga", 0.6663, 0.666, 0.5581], ["Ga", 0.8337, 0.9996, 0.5577], ["Ga", 0.6656, 0.1653, 0.5576], ["Ga", 0.8334, 0.5004, 0.5569], ["Ga", 0.999, 0.8334, 0.5574], ["Ga", 0.0004, 0.334, 0.5571], ["N", 0.0, 0.5, 0.5434], ["N", 0.1667, 0.8333, 0.5434], ["N", 0.0, 0.0, 0.5434], ["N", 0.1667, 0.3333, 0.5434], ["N", 0.3333, 0.6667, 0.5434], ["N", 0.3333, 0.1667, 0.5434], ["N", 0.5, 0.5, 0.5434], ["N", 0.6667, 0.8333, 0.5434], ["N", 0.5, 0.0, 0.5434], ["N", 0.6667, 0.3333, 0.5434], ["N", 0.8333, 0.6667, 0.5434], ["N", 0.8333, 0.1667, 0.5434], ["Ga", 0.0, 0.5, 0.5006], ["Ga", 0.1667, 0.8333, 0.5006], ["Ga", 0.0, 0.0, 0.5006], ["Ga", 0.1667, 0.3333, 0.5006], ["Ga", 0.3333, 0.6667, 0.5006], ["Ga", 0.3333, 0.1667, 0.5006], ["Ga", 0.5, 0.5, 0.5006], ["Ga", 0.6667, 0.8333, 0.5006], ["Ga", 0.5, 0.0, 0.5006], ["Ga", 0.6667, 0.3333, 0.5006], ["Ga", 0.8333, 0.6667, 0.5006], ["Ga", 0.8333, 0.1667, 0.5006], ["N", 0.1667, 0.6667, 0.4866], ["N", 0.3333, 1.0, 0.4866], ["N", 0.1667, 0.1667, 0.4866], ["N", 0.3333, 0.5, 0.4866], ["N", 0.5, 0.8333, 0.4866], ["N", 0.5, 0.3333, 0.4866], ["N", 0.6667, 0.6667, 0.4866], ["N", 0.8333, 1.0, 0.4866], ["N", 0.6667, 0.1667, 0.4866], ["N", 0.8333, 0.5, 0.4866], ["N", 0.0, 0.8333, 0.4866], ["N", 1.0, 0.3333, 0.4866], ["Ga", 0.1667, 0.6667, 0.4437], ["Ga", 0.3333, 1.0, 0.4437], ["Ga", 0.1667, 0.1667, 0.4437], ["Ga", 0.3333, 0.5, 0.4437], ["Ga", 0.5, 0.8333, 0.4437], ["Ga", 0.5, 0.3333, 0.4437], ["Ga", 0.6667, 0.6667, 0.4437], ["Ga", 0.8333, 1.0, 0.4437], ["Ga", 0.6667, 0.1667, 0.4437], ["Ga", 0.8333, 0.5, 0.4437], ["Ga", 0.0, 0.8333, 0.4437], ["Ga", 1.0, 0.3333, 0.4437], ["N", 0.0, 0.5, 0.4297], ["N", 0.1667, 0.8333, 0.4297], ["N", 0.0, 0.0, 0.4297], ["N", 0.1667, 0.3333, 0.4297], ["N", 0.3333, 0.6667, 0.4297], ["N", 0.3333, 0.1667, 0.4297], ["N", 0.5, 0.5, 0.4297], ["N", 0.6667, 0.8333, 0.4297], ["N", 0.5, 0.0, 0.4297], ["N", 0.6667, 0.3333, 0.4297], ["N", 0.8333, 0.6667, 0.4297], ["N", 0.8333, 0.1667, 0.4297], ["Ga", 0.0, 0.5, 0.3869], ["Ga", 0.1667, 0.8333, 0.3869], ["Ga", 0.0, 0.0, 0.3869], ["Ga", 0.1667, 0.3333, 0.3869], ["Ga", 0.3333, 0.6667, 0.3869], ["Ga", 0.3333, 0.1667, 0.3869], ["Ga", 0.5, 0.5, 0.3869], ["Ga", 0.6667, 0.8333, 0.3869], ["Ga", 0.5, 0.0, 0.3869], ["Ga", 0.6667, 0.3333, 0.3869], ["Ga", 0.8333, 0.6667, 0.3869], ["Ga", 0.8333, 0.1667, 0.3869], ["N", 0.1667, 0.6667, 0.3728], ["N", 0.3333, 1.0, 0.3728], ["N", 0.1667, 0.1667, 0.3728], ["N", 0.3333, 0.5, 0.3728], ["N", 0.5, 0.8333, 0.3728], ["N", 0.5, 0.3333, 0.3728], ["N", 0.6667, 0.6667, 0.3728], ["N", 0.8333, 1.0, 0.3728], ["N", 0.6667, 0.1667, 0.3728], ["N", 0.8333, 0.5, 0.3728], ["N", 0.0, 0.8333, 0.3728], ["N", 1.0, 0.3333, 0.3728], ["H", 0.3333, 1.0, 0.3505], ["H", 0.1667, 0.1667, 0.3505], ["H", 0.3333, 0.5, 0.3505], ["H", 0.5, 0.8333, 0.3505], ["H", 0.6667, 0.6667, 0.3505], ["H", 0.6667, 0.1667, 0.3505], ["H", 0.8333, 0.5, 0.3505], ["H", 0.0, 0.8333, 0.3505], ["H", 1.0, 0.3333, 0.3505], ["Ga", 0.9938, 0.498, 0.0001], ["Ga", 0.1707, 0.8362, 0.0025], ["Ga", 0.0017, 0.0025, 0.0008], ["Ga", 0.1718, 0.3306, 0.9978], ["Ga", 0.3271, 0.6611, 0.9993], ["Ga", 0.3392, 0.1635, 0.0015], ["Ga", 0.4988, 0.5036, 0.0019], ["Ga", 0.6712, 0.8363, 0.9988], ["Ga", 0.499, 0.9969, 0.0008], ["Ga", 0.6649, 0.3416, 0.9987], ["Ga", 0.8291, 0.669, 0.9993], ["Ga", 0.8344, 0.173, 0.9987], ["N", 0.1625, 0.6626, 0.0142], ["N", 0.3377, 0.9995, 0.0165], ["N", 0.1711, 0.1668, 0.0134], ["N", 0.3279, 0.4969, 0.0145], ["N", 0.4988, 0.8278, 0.0129], ["N", 0.4986, 0.3363, 0.0148], ["N", 0.6655, 0.6707, 0.0149], ["N", 0.8353, 0.0064, 0.0138], ["N", 0.6665, 0.1714, 0.0128], ["N", 0.8311, 0.5037, 0.014], ["N", 0.9999, 0.8341, 0.0137], ["N", 0.0043, 0.3336, 0.0121], ["Ga", 0.1663, 0.6657, 0.0568], ["Ga", 0.3343, 0.0001, 0.058], ["Ga", 0.1676, 0.1673, 0.0566], ["Ga", 0.3321, 0.4994, 0.0568], ["Ga", 0.4999, 0.8319, 0.0562], ["Ga", 0.5003, 0.3339, 0.057], ["Ga", 0.6668, 0.6677, 0.057], ["Ga", 0.8332, 0.0009, 0.0565], ["Ga", 0.6667, 0.1678, 0.0561], ["Ga", 0.8327, 0.5007, 0.0566], ["Ga", 0.9995, 0.8329, 0.0567], ["Ga", 0.0011, 0.3332, 0.056], ["N", 0.0, 0.5, 0.0709], ["N", 0.1667, 0.8333, 0.0709], ["N", 0.0, 0.0, 0.0709], ["N", 0.1667, 0.3333, 0.0709], ["N", 0.3333, 0.6667, 0.0709], ["N", 0.3333, 0.1667, 0.0709], ["N", 0.5, 0.5, 0.0709], ["N", 0.6667, 0.8333, 0.0709], ["N", 0.5, 0.0, 0.0709], ["N", 0.6667, 0.3333, 0.0709], ["N", 0.8333, 0.6667, 0.0709], ["N", 0.8333, 0.1667, 0.0709], ["Ga", 0.0, 0.5, 0.1137], ["Ga", 0.1667, 0.8333, 0.1137], ["Ga", 0.0, 0.0, 0.1137], ["Ga", 0.1667, 0.3333, 0.1137], ["Ga", 0.3333, 0.6667, 0.1137], ["Ga", 0.3333, 0.1667, 0.1137], ["Ga", 0.5, 0.5, 0.1137], ["Ga", 0.6667, 0.8333, 0.1137], ["Ga", 0.5, 0.0, 0.1137], ["Ga", 0.6667, 0.3333, 0.1137], ["Ga", 0.8333, 0.6667, 0.1137], ["Ga", 0.8333, 0.1667, 0.1137], ["N", 0.1667, 0.6667, 0.1277], ["N", 0.3333, 1.0, 0.1277], ["N", 0.1667, 0.1667, 0.1277], ["N", 0.3333, 0.5, 0.1277], ["N", 0.5, 0.8333, 0.1277], ["N", 0.5, 0.3333, 0.1277], ["N", 0.6667, 0.6667, 0.1277], ["N", 0.8333, 1.0, 0.1277], ["N", 0.6667, 0.1667, 0.1277], ["N", 0.8333, 0.5, 0.1277], ["N", 0.0, 0.8333, 0.1277], ["N", 1.0, 0.3333, 0.1277], ["Ga", 0.1667, 0.6667, 0.1706], ["Ga", 0.3333, 1.0, 0.1706], ["Ga", 0.1667, 0.1667, 0.1706], ["Ga", 0.3333, 0.5, 0.1706], ["Ga", 0.5, 0.8333, 0.1706], ["Ga", 0.5, 0.3333, 0.1706], ["Ga", 0.6667, 0.6667, 0.1706], ["Ga", 0.8333, 1.0, 0.1706], ["Ga", 0.6667, 0.1667, 0.1706], ["Ga", 0.8333, 0.5, 0.1706], ["Ga", 0.0, 0.8333, 0.1706], ["Ga", 1.0, 0.3333, 0.1706], ["N", 0.0, 0.5, 0.1846], ["N", 0.1667, 0.8333, 0.1846], ["N", 0.0, 0.0, 0.1846], ["N", 0.1667, 0.3333, 0.1846], ["N", 0.3333, 0.6667, 0.1846], ["N", 0.3333, 0.1667, 0.1846], ["N", 0.5, 0.5, 0.1846], ["N", 0.6667, 0.8333, 0.1846], ["N", 0.5, 0.0, 0.1846], ["N", 0.6667, 0.3333, 0.1846], ["N", 0.8333, 0.6667, 0.1846], ["N", 0.8333, 0.1667, 0.1846], ["Ga", 0.0, 0.5, 0.2275], ["Ga", 0.1667, 0.8333, 0.2275], ["Ga", 0.0, 0.0, 0.2275], ["Ga", 0.1667, 0.3333, 0.2275], ["Ga", 0.3333, 0.6667, 0.2275], ["Ga", 0.3333, 0.1667, 0.2275], ["Ga", 0.5, 0.5, 0.2275], ["Ga", 0.6667, 0.8333, 0.2275], ["Ga", 0.5, 0.0, 0.2275], ["Ga", 0.6667, 0.3333, 0.2275], ["Ga", 0.8333, 0.6667, 0.2275], ["Ga", 0.8333, 0.1667, 0.2275], ["N", 0.1667, 0.6667, 0.2415], ["N", 0.3333, 1.0, 0.2415], ["N", 0.1667, 0.1667, 0.2415], ["N", 0.3333, 0.5, 0.2415], ["N", 0.5, 0.8333, 0.2415], ["N", 0.5, 0.3333, 0.2415], ["N", 0.6667, 0.6667, 0.2415], ["N", 0.8333, 1.0, 0.2415], ["N", 0.6667, 0.1667, 0.2415], ["N", 0.8333, 0.5, 0.2415], ["N", 0.0, 0.8333, 0.2415], ["N", 1.0, 0.3333, 0.2415], ["H", 0.3333, 1.0, 0.2638], ["H", 0.1667, 0.1667, 0.2638], ["H", 0.3333, 0.5, 0.2638], ["H", 0.5, 0.8333, 0.2638], ["H", 0.6667, 0.6667, 0.2638], ["H", 0.6667, 0.1667, 0.2638], ["H", 0.8333, 0.5, 0.2638], ["H", 0.0, 0.8333, 0.2638], ["H", 1.0, 0.3333, 0.2638], ["Lu", 0.3873, 0.1997, 0.8777], ["Al", 0.1781, 0.8138, 0.8032], ["O", 0.5514, 0.8153, 0.8664], ["Lu", 0.5066, 0.33, 0.6784], ["O", 0.019, 0.2927, 0.8591], ["O", 0.5156, 0.9865, 0.6583], ["Al", 0.2656, 0.2718, 0.7367], ["Al", 0.8941, 0.2482, 0.7328], ["O", 0.673, 0.4463, 0.8077], ["O", 0.4819, 0.5253, 0.9627], ["O", 0.4041, 0.8402, 0.7017], ["O", 0.5762, 0.1423, 0.8051], ["O", 0.6775, 0.3933, 0.7503], ["Lu", 0.8637, 0.4871, 0.7835], ["Al", 0.0745, 0.4638, 0.8723], ["O", 0.9654, 0.4876, 0.96], ["Al", 0.4186, 0.0019, 0.6904], ["Lu", 0.5234, 0.9607, 0.8355], ["O", 0.8158, 0.1887, 0.9568], ["O", 0.221, 0.0818, 0.9145], ["O", 0.1473, 0.0893, 0.7423], ["Al", 0.8711, 0.9985, 0.8177], ["Al", 0.0772, 0.5764, 0.7366], ["O", 0.7173, 0.1685, 0.7476], ["O", 0.2171, 0.8444, 0.9643], ["O", 0.9158, 0.1406, 0.7616], ["O", 0.1732, 0.145, 0.8613], ["O", 0.4939, 0.1215, 0.9179], ["O", 0.8652, 0.9979, 0.8585], ["O", 0.4548, 0.5772, 0.8391], ["O", 0.9765, 0.4093, 0.7517], ["O", 0.4141, 0.5685, 0.9084], ["O", 0.6671, 0.6419, 0.7665], ["O", 0.3111, 0.293, 0.6996], ["Al", 0.8637, 0.8578, 0.9418], ["O", 0.1415, 0.9433, 0.8166], ["Al", 0.8334, 0.3376, 0.6666], ["O", 0.0479, 0.1435, 0.8096], ["O", 0.8669, 0.8869, 0.7332], ["O", 0.7924, 0.5621, 0.9012], ["Al", 0.6701, 0.2682, 0.7267], ["O", 0.4147, 0.4178, 0.7532], ["Al", 0.2988, 0.4172, 0.6772], ["O", 0.972, 0.5036, 0.6539], ["Lu", 0.6595, 0.8199, 0.7528], ["O", 0.7174, 0.8907, 0.9588], ["O", 0.9664, 0.1665, 0.7071], ["Lu", 0.1427, 0.6606, 0.9367], ["Al", 0.5575, 0.2789, 0.8218], ["O", 0.2824, 0.6102, 0.9593], ["O", 0.0242, 0.0291, 0.6568], ["O", 0.1959, 0.4516, 0.8003], ["O", 0.1426, 0.8226, 0.6512], ["O", 0.0069, 0.0108, 0.9601], ["Al", 0.8686, 0.7345, 0.8869], ["O", 0.7159, 0.1369, 0.8569], ["O", 0.3781, 0.2236, 0.8253], ["Al", 0.1934, 0.1215, 0.8237], ["Al", 0.6585, 0.0809, 0.7807], ["Al", 0.0233, 0.1462, 0.8731], ["O", 0.795, 0.6964, 0.9612], ["O", 0.532, 0.9176, 0.7654], ["Al", 0.7164, 0.9121, 0.8836], ["O", 0.2034, 0.3172, 0.955], ["O", 0.9115, 0.4451, 0.8576], ["Al", 0.8929, 0.3492, 0.9332], ["Al", 0.0424, 0.2884, 0.7864], ["O", 0.3189, 0.1226, 0.6546], ["Al", 0.5971, 0.4946, 0.7441], ["Al", 0.3563, 0.9798, 0.9413], ["Al", 0.1528, 0.9714, 0.6715], ["O", 0.6499, 0.3781, 0.9598], ["O", 0.6708, 0.8287, 0.6551], ["Al", 0.7672, 0.4238, 0.8792], ["O", 0.2458, 0.584, 0.8597], ["Al", 0.9791, 0.0642, 0.7372], ["O", 0.678, 0.3262, 0.653], ["Al", 0.3613, 0.7826, 0.7712], ["Al", 0.3201, 0.5976, 0.82], ["Al", 0.8653, 0.2759, 0.8416], ["Al", 0.4216, 0.6347, 0.8732], ["Al", 0.2743, 0.6693, 0.6909], ["O", 0.9799, 0.8202, 0.9202], ["O", 0.8229, 0.3193, 0.7042], ["O", 0.7598, 0.2988, 0.9061], ["O", 0.3177, 0.7726, 0.8131], ["Lu", 0.0981, 0.8687, 0.7361], ["O", 0.2472, 0.8584, 0.7677], ["O", 0.2543, 0.9729, 0.7017], ["O", 0.6076, 0.792, 0.7083], ["O", 0.9943, 0.8156, 0.6932], ["Lu", 0.6308, 0.5605, 0.9289], ["O", 0.4448, 0.4593, 0.6537], ["Al", 0.6757, 0.0166, 0.9454], ["O", 0.1483, 0.32, 0.6544], ["O", 0.038, 0.8316, 0.8681], ["Lu", 0.7631, 0.743, 0.6904], ["O", 0.8553, 0.8395, 0.8081], ["O", 0.0509, 0.4634, 0.9104], ["O", 0.365, 0.6949, 0.656], ["O", 0.7551, 0.7978, 0.9056], ["O", 0.3718, 0.1372, 0.9629], ["O", 0.4531, 0.0464, 0.8662], ["O", 0.6288, 0.5228, 0.7055], ["O", 0.1064, 0.6452, 0.6999], ["Al", 0.1236, 0.1456, 0.9352], ["Lu", 0.6479, 0.6237, 0.8148], ["Al", 0.961, 0.7909, 0.831], ["O", 0.8383, 0.6543, 0.6546], ["Al", 0.5069, 0.2583, 0.9397], ["O", 0.5095, 0.9781, 0.9602], ["O", 0.8982, 0.3067, 0.8042], ["O", 0.0067, 0.677, 0.8114], ["O", 0.5247, 0.1739, 0.7049], ["O", 0.4793, 0.3554, 0.9133], ["Al", 0.0022, 0.678, 0.6714], ["Al", 0.5341, 0.8341, 0.6761], ["Al", 0.1357, 0.9084, 0.9005], ["O", 0.1627, 0.3309, 0.7539], ["O", 0.2546, 0.854, 0.9113], ["O", 0.8638, 0.1988, 0.6535], ["O", 0.4336, 0.658, 0.7844], ["O", 0.7198, 0.9975, 0.8058], ["O", 0.6714, 0.0118, 0.9075], ["O", 0.9815, 0.6498, 0.7508], ["Al", 0.3002, 0.5015, 0.765], ["O", 0.609, 0.3217, 0.8604], ["O", 0.7938, 0.6803, 0.851], ["Al", 0.3343, 0.4966, 0.9426], ["Al", 0.6172, 0.1292, 0.8897], ["Al", 0.998, 0.1709, 0.6693], ["O", 0.2721, 0.5192, 0.701], ["O", 0.0041, 0.1417, 0.9104], ["O", 0.2472, 0.6273, 0.7504]]}, "definitions": "The barrier for holes is the channel's valence edge less the insulator's, and that for electrons is the insulator's conduction edge less the channel's. By our own rule, the glass's valence edge passes over one filled level for every 20 anions, which in oxides usually puts it 0.2 to 0.7 eV under the highest, and with nitrogen can put it further. Its conduction edge passes over up to as many empty levels that are spread over fewer than ten atoms.", "run_times": ["r²SCAN and HSE06 on the channel's crystal (4 atoms): 11 s on 16 vCPUs (Intel Xeon).", "melt, quench and vibrations of the glass with PET-MAD, 6 runs (115 atoms): 2,633 to 2,758 s each on 4 vCPUs (AMD EPYC).", "r²SCAN relaxation of the glass in the DFT code, 6 runs (115 atoms): 88 to 269 s each on 16 vCPUs (AMD EPYC).", "levels of the glass in the DFT code, once with HSE06 and twice with dielectric-dependent PBE0, 6 runs (115 atoms): 212 to 676 s each on 16 vCPUs (AMD EPYC, Intel Xeon).", "melt and quench of the insulator on the channel with PET-MAD, 10 runs (302 atoms): 816 to 1,777 s each on 16 vCPUs (AMD EPYC, Intel Xeon).", "r²SCAN relaxation of the stack in the DFT code, 10 runs (392 atoms): 327 to 624 s each on 16 vCPUs (AMD EPYC, Intel Xeon)."]}